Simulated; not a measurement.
{"formula": "Te2Se", "space_group": "P6_3mc", "property": "point defect", "of": {"defect": "N on Se's site"}, "method": {"name": "r²SCAN+rVV10 supercell at one k-point, searched from several starting structures in PBEsol, corrected for its size, and set against HSE06's band edges", "program": "VASP 6.6.1, with our DFT code for the band edges and the permittivity, and pydefect 0.10.1 for the correction", "known_error": "Twenty-four acceptors' levels were 0.26 eV from measured ones on average, and mostly too deep; formation energies were 0.5 eV off for Schottky and Frenkel pairs, nearly all in halides, and a like calculation of neutral oxygen vacancies was 0.8 eV off."}, "notes": ["Charges from +3 to −1 were calculated, in a supercell of 48 atoms whose images lie 10.8 Å apart. There, at one mean-value k-point, away from Γ, VASP relaxed 17 defect structures with PBEsol, and then, with r²SCAN+rVV10, the best at each charge that the defect held. A relaxation stops, often at its first step in the second functional, once it is predicted to gain under 4 meV more in the first or 8 meV in the second, and that gain is counted. One that runs out of steps may have up to 50 meV left. The size correction (after Kumagai and Oba) uses a static permittivity of 18 to 194 by axis.", "N₂ is taken as no richer than at 1000 K and 1 bar, and all else is at 0 K.", "Only the nearest neighbours are listed, so longer bonds may be left out.", "The remaining notes are on the crystal's structure and ground state.", "Without spin–orbit coupling, a narrow gap in r²SCAN+rVV10 of a compound of Sb, Te, Hg or Tl can be too wide as well as too narrow.", "With spin–orbit coupling a gap in r²SCAN+rVV10 is usually too narrow, so it needn't be nearer the real one than the gap without."], "caution": "Some of these results are doubtful; see the notes after them.", "values": {"host_band_gap_eV": 0.8, "stable_charges": [3, -1], "transition_levels": [{"charges": "+3/-1", "above_valence_band_eV": 0.34, "below_conduction_band_eV": 0.47}], "formation_energy_with_fermi_level_at_valence_band_top_eV": {"+3": 2.39, "+1": 3.72, "-1": 3.73}, "formation_energy_with_fermi_level_in_mid_gap_eV": 3.33, "growth_for_these_energies": {"favours_the_defect": "most", "chemical_potentials_from_elements_at_0_K_eV": {"N": -1.03, "Se": -0.03}, "in_equilibrium_with": ["the phases into which the crystal would decompose, in its place", "N₂ gas at 1000 K and 1 bar", "elemental Te", "solid TeSe from the Materials Project"]}}, "structure": {"cell": {"a": 4.07, "c": 12.738}, "sites": [["Te", "2a", 0, 0, 0], ["Te", "2b", "1/3", "2/3", 0.1472], ["Se", "2b", "1/3", "2/3", 0.7738]], "relaxed_in": "r²SCAN+rVV10", "starting_structure": "a calculated one from the Open Quantum Materials Database"}, "ground_state": {"method": "r²SCAN+rVV10", "program": "our DFT code", "energy_above_hull_meV_per_atom": 56, "magnetic_order": "none"}, "notes_on_the_results": {"notes": ["Aligned by the mean electrostatic potential, HSE06's valence-band top lies 0.12 eV below r²SCAN+rVV10's, and its conduction-band bottom 0.07 eV above r²SCAN+rVV10's, whose gap is 0.60 eV with the supercell's settings. These values leave out spin–orbit coupling, which narrows the ground state's gap by 0.31 eV. Unless it is said below, a deep level stays put while those edges move, so its depth changes by that edge's shift.", "The level (+3/−1) takes more than one electron at once (negative U), and there the charge +2 lies 0.46 eV higher by a hydrogen-like estimate, +1 lies 0.66 eV higher and 0 lies 0.33 eV higher by a hydrogen-like estimate.", "At a charge of −1, it has 3 Te at 2.18 Å, where Se had 3 Te at 2.85 Å, and lies 0.8 Å off the site. At a charge of +3, it has 3 Te at 2.04 to 2.26 Å, where Se had 3 Te at 2.85 Å (of which 1 Te is now 3.13 Å away), and lies 0.8 Å off the site, and one Te atom has moved 1.9 Å towards the defect's site.", "At a charge of +1 it or the atoms near it can rearrange, but the best such structure that was found misses being stable by 0.66 eV where it comes nearest: it has 1 Se at 1.89 Å and 2 Te at 2.16 to 2.33 Å, where Se had 3 Te at 2.85 Å (of which 1 Te is now 3.78 Å away), and lies 1.3 Å off the site, and one Se atom has moved 1.2 Å towards the defect's site.", "These energies put the crystal 47 meV per atom above its competing phases of other formulas, so it is taken as level with them, which narrows the chemical potentials' range or fixes them.", "The remaining notes are on the crystal's structure and ground state.", "The crystal's relaxation began in space group Cmc2_1 with 6 atoms in the primitive cell, and ended within 0.03 Å of the higher symmetry of space group P6_3mc.", "The crystal lies 56 meV per atom above another structure of this formula, one from our own calculations in space group C2, whose strongest bonds, judged by their lengths, form chains."]}, "run_times": {"this_property": ["Our DFT code, r²SCAN single point, 2 runs (6 atoms): 11 s (48 k-points) and 18 s (243 k-points) on 4 vCPUs (AMD EPYC).", "Our DFT code, r²SCAN single point with band energies, 4 runs (6 atoms, 128 k-points): from 14 s (bands at 10 k-points) to 35 s (bands at 147 k-points) on 4 vCPUs (AMD EPYC), summing to 93 s.", "Our DFT code, HSE06 single point with band energies (6 atoms, 96 k-points, bands at 9 k-points): 2.6 min on 16 vCPUs (AMD EPYC).", "Our DFT code, r²SCAN single point with band energies (6 atoms, 96 k-points, bands at 4 k-points): 12 s on 4 vCPUs (AMD EPYC).", "Our DFT code, r²SCAN DFPT Γ-point phonons, permittivity and Born charges with their ground state (6 atoms, 243 k-points, 784-point k-mesh for the density and further k-points of its own for the field's response): 1.7 min on 16 vCPUs (AMD EPYC).", "pydefect, finite-size charge corrections, 18 runs: 2 to 4 s each on 4 vCPUs (AMD EPYC), summing to 53 s.", "Its runs, timed or not, include those on the perfect crystal, and any on an element, but not those behind its hull of competing phases."]}}